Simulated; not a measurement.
{"material": "amorphous Ge₂₃Te₆₆Se₁₁", "nominal_atomic_percent": {"Ge": 23.0, "Se": 11.0, "Te": 66.0}, "how_its_cells_were_made": "A learned potential (a NEP) cooled 6 melts of about 100 atoms (starting temperature 1200 K) at 0.7 K/ps, under 0.3 GPa, and another, PET-MAD, annealed them. VASP, in r²SCAN+rVV10 without spin, then relaxed each glass's atoms and volume at 0 K. The melts were cooled under a load, which was chosen to bring six trial glasses near their measured densities. So fast a quench leaves more disorder than a real glass has, and the composition may really crystallise or unmix.", "cell": "Number 2 of 6. One cell's values scatter about the glass's.", "atoms_in_the_cell": {"Ge": 23, "Se": 11, "Te": 66}, "structure": {"method": "A learned potential's quench, last relaxed in r²SCAN+rVV10 by our DFT code.", "cubic_cell_side_angstrom": 15.062, "positions_angstrom": {"Ge": [[3.48, 11.41, 1.38], [8.44, 0.85, 6.99], [13.87, 4.33, 5.34], [4.13, 3.95, 13.87], [9.53, 2.03, 3.44], [5.45, 5.62, 6.49], [6.62, 10.16, 2.0], [11.2, 3.67, 0.79], [10.77, 2.53, 12.26], [10.52, 5.67, 4.29], [4.76, 10.92, 8.99], [10.72, 11.64, 4.74], [12.65, 0.46, 14.73], [8.63, 5.43, 14.12], [9.3, 13.53, 7.03], [14.04, 5.62, 8.32], [2.91, 9.47, 11.66], [12.51, 13.91, 11.21], [11.54, 6.44, 12.4], [7.3, 13.93, 14.24], [14.55, 8.47, 10.94], [5.8, 2.4, 8.62], [5.88, 1.16, 12.35]], "Se": [[1.7, 7.88, 10.35], [9.13, 4.24, 2.69], [12.38, 11.78, 10.14], [8.37, 12.21, 5.22], [12.23, 4.72, 7.04], [10.8, 6.3, 14.72], [2.97, 11.53, 10.43], [8.0, 0.12, 12.27], [10.97, 4.65, 10.97], [9.13, 3.08, 14.25], [10.13, 2.03, 5.74]], "Te": [[11.76, 1.1, 2.17], [12.45, 10.72, 0.46], [8.05, 5.33, 6.1], [0.06, 13.29, 8.53], [13.34, 8.36, 1.69], [8.88, 13.96, 1.3], [4.8, 4.84, 8.87], [14.15, 1.55, 8.68], [4.05, 6.39, 3.13], [7.42, 0.59, 2.91], [2.23, 2.48, 10.59], [11.58, 0.57, 9.47], [6.65, 6.02, 0.67], [12.18, 12.33, 2.61], [14.96, 14.21, 14.58], [2.91, 12.42, 14.07], [9.88, 8.0, 2.85], [6.04, 3.77, 12.07], [11.13, 9.14, 5.74], [2.35, 2.12, 13.56], [4.41, 0.63, 10.19], [1.36, 10.98, 2.78], [8.33, 2.23, 9.23], [1.45, 9.99, 13.8], [8.55, 10.08, 0.21], [9.09, 12.28, 9.34], [13.06, 7.98, 8.91], [6.43, 12.85, 9.72], [11.03, 13.95, 13.38], [7.4, 8.4, 3.95], [1.35, 6.51, 2.84], [4.83, 8.14, 6.28], [5.2, 8.43, 12.23], [8.52, 9.41, 6.88], [14.4, 1.77, 5.13], [1.16, 4.86, 0.59], [1.8, 9.74, 6.72], [10.05, 8.48, 11.69], [14.75, 11.54, 6.4], [7.09, 11.45, 13.4], [11.79, 13.49, 6.27], [2.66, 2.03, 2.19], [5.68, 3.49, 0.88], [2.9, 6.24, 13.97], [14.92, 1.97, 2.42], [2.36, 14.46, 7.44], [5.95, 1.2, 6.26], [3.0, 14.74, 3.66], [13.8, 9.1, 4.27], [13.07, 2.87, 13.78], [14.48, 3.85, 10.3], [8.03, 6.6, 11.82], [4.41, 4.11, 4.64], [0.79, 5.69, 6.43], [4.48, 9.06, 0.93], [2.05, 2.16, 7.58], [5.49, 12.51, 2.62], [0.56, 13.62, 2.83], [4.94, 0.07, 14.55], [3.96, 11.42, 6.53], [14.22, 10.87, 11.93], [14.9, 14.82, 11.85], [5.4, 8.37, 9.24], [9.03, 6.93, 8.09], [14.09, 6.71, 12.82], [12.95, 5.15, 3.02]]}}, "density": {"method": "The volume that VASP's r²SCAN+rVV10 gave after the learned potential's quench.", "known_error": "It was about 4% under the measured density in 32 chalcogenide glasses and films.", "g_per_cm3": 5.33}, "thermal_conductivity": {"method": "Calculated by the harmonic theory of Allen and Feldman, in r²SCAN+rVV10 without spin, by our plane-wave PAW DFT code. That relaxed the cell's atoms again at its volume, to 0.003 eV/Å, and found its force constants by perturbation theory, at 300 eV and Γ. They were interpolated to 4×4×4 wavevectors. The long-ranged forces of the Born charges are left out in this cell, where the filled and empty levels at that k-point, which may be a defect's, lie within 0.5 eV, and the levels there are smeared by 0.05 eV. A mode's diffusivity sums its couplings to the others by the heat flux, and we gave that sum's delta function a Gaussian's standard deviation of 0.28 meV, which is four spacings of the lower half of the modes. The modes have Bose–Einstein statistics, and the structure is frozen at every temperature. Anharmonicity, the long free paths of sound waves, any electrons' heat and a film's interfaces are left out.", "known_error": "It usually reads low, and it failed its check on changes. For about 35 chalcogenide glasses and films at room temperature, it gave a median of about 0.75 of the measured value, and 0.6 to 1.15 for eight in ten. Most bulk selenides read about 0.7, as did Ge₂Sb₂Te₅, the best-measured film, while one laboratory's films and two Te-rich glasses mostly read high. It followed the changes among bulk Ge–Ga–Se glasses, but among like tellurides it did worse than assuming none. Other temperatures are unchecked, and many such glasses soften or crystallise below 600 K.", "at_300_k_w_per_m_k": 0.126, "along_x_y_and_z_at_300_k_w_per_m_k": [0.127, 0.125, 0.128], "by_temperature_w_per_m_k": {"100 K": 0.12, "150 K": 0.124, "200 K": 0.125, "250 K": 0.126, "300 K": 0.126, "400 K": 0.127, "500 K": 0.127, "600 K": 0.127}}, "run_times": ["r²SCAN+rVV10 relaxation, perturbation theory and Allen–Feldman sums in our DFT code (100 atoms): 3,234 s on 16 vCPUs (AMD EPYC)."]}